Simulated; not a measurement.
{"series": "Core levels after adsorption of OHx on bare NiSi(010), in the setting Pnma, whose b is the shortest axis", "what_changes": "the number of H", "about": "These values are gathered from the members' own records, and the series may have further members that aren't given here. A pair of members is compared in the methods that have both. The methods disagree on it if two put it in opposite orders, each by more than any stated margin, and it's otherwise too close to tell if one is within that margin. Signs are counted likewise. A percentage is null where the mean size is within the margin. Agreement between methods doesn't show that they're right.", "quantities": [{"quantity": "O 1s binding energy from the Fermi level, in eV", "methods_and_checks": ["Plane-wave PAW DFT in VASP 6.6.1, as the difference of total energies with and without a core hole, corrected on a surface for the hole's periodic images. Each functional takes the same structure, which r²SCAN+rVV10 in our DFT code relaxed, mostly from a learned potential's proposal. Each element's binding energies are tied to one measured line, so the functionals' agreement on their size shows little, and it's their changes between members that test them. The runs have a frozen core, and on our test molecules r²SCAN's 2p shifts of Al, Si, P and S were on average 6 to 7% larger than all-electron PySCF's, by up to 0.6 eV, and some metals' were off by as large a share or more. A small shift whose initial- and final-state parts nearly cancel can be off by a larger one. A member with unlike atoms of an element gives the sort that its note names. Unless the quantity names an element, that atom can be of another element from one member to the next, as the one that binds comes first. Outside metals each face has its own zero, its vacuum level, so a change of binding energy between faces includes that of their potentials, and spectra wouldn't show it as it stands. Members can differ in their site and coverage, and their own records have the known errors."], "members": [{"member": "O", "note": "1s of O, bonded to 2 Si of the surface; its sort is unchecked against measurements", "r²SCAN": 530.41, "RPBE": 530.39, "PBEsol": 530.55}, {"member": "OH", "note": "1s of O in OH, bonded to H, and to Si of the surface; its sort is unchecked against measurements", "r²SCAN": 531.48, "RPBE": 531.45, "PBEsol": 531.5}, {"member": "H2O", "note": "1s of O in H2O, bonded to 2 H, and to Si of the surface; its sort is unchecked against measurements", "r²SCAN": 534.27, "RPBE": 534.16, "PBEsol": 534.18}], "agreement": {"margin": 0.1, "all methods": {"on_each_member's_sign": {"agree": 3, "disagree": 0}, "on_each_pair's_order": {"agree": 3, "disagree": 0}}, "RPBE against r²SCAN": {"on_each_member's_sign": {"agree": 3, "disagree": 0}, "on_each_pair's_order": {"agree": 3, "disagree": 0}, "mean_difference": -0.0533, "mean_absolute_difference_as_percent_of_the_mean_size": 0.0, "mean_absolute_difference_in_changes_between_members_as_percent_of_their_mean_size": 2.3}, "PBEsol against r²SCAN": {"on_each_member's_sign": {"agree": 3, "disagree": 0}, "on_each_pair's_order": {"agree": 3, "disagree": 0}, "mean_difference": 0.0233, "mean_absolute_difference_as_percent_of_the_mean_size": 0.0, "mean_absolute_difference_in_changes_between_members_as_percent_of_their_mean_size": 6.0}}}, {"quantity": "shift from the substrate's own line, of a surface atom that the species has changed, in eV", "methods_and_checks": ["Plane-wave PAW DFT in VASP 6.6.1, as the difference of total energies with and without a core hole, corrected on a surface for the hole's periodic images. Each functional takes the same structure, which r²SCAN+rVV10 in our DFT code relaxed, mostly from a learned potential's proposal. Each element's binding energies are tied to one measured line, so the functionals' agreement on their size shows little, and it's their changes between members that test them. The runs have a frozen core, and on our test molecules r²SCAN's 2p shifts of Al, Si, P and S were on average 6 to 7% larger than all-electron PySCF's, by up to 0.6 eV, and some metals' were off by as large a share or more. A small shift whose initial- and final-state parts nearly cancel can be off by a larger one. A member with unlike atoms of an element gives the sort that its note names. Unless the quantity names an element, that atom can be of another element from one member to the next, as the one that binds comes first. Outside metals each face has its own zero, its vacuum level, so a change of binding energy between faces includes that of their potentials, and spectra wouldn't show it as it stands. Members can differ in their site and coverage, and their own records have the known errors."], "members": [{"member": "O", "note": "2p3/2 of surface Si bonded to 4 Ni and Si, and to O of the species; its sort is unchecked against measurements", "r²SCAN": 0.32, "RPBE": 0.26, "PBEsol": 0.28}, {"member": "OH", "note": "2p3/2 of surface Si bonded to 4 Ni and Si, and to O of the species; its sort is unchecked against measurements", "r²SCAN": 0.25, "RPBE": 0.2, "PBEsol": 0.2}, {"member": "H2O", "note": "2p3/2 of surface Si bonded to 4 Ni and Si, and to O of the species; its sort is unchecked against measurements", "r²SCAN": 0.5, "RPBE": 0.43, "PBEsol": 0.44}], "agreement": {"margin": 0.1, "all methods": {"on_each_member's_sign": {"agree": 3, "disagree": 0}, "on_each_pair's_order": {"agree": 2, "disagree": 0, "too_close_to_tell": 1}}, "RPBE against r²SCAN": {"on_each_member's_sign": {"agree": 3, "disagree": 0}, "on_each_pair's_order": {"agree": 2, "disagree": 0, "too_close_to_tell": 1}, "mean_difference": -0.06, "mean_absolute_difference_as_percent_of_the_mean_size": 16.8, "mean_absolute_difference_in_changes_between_members_as_percent_of_their_mean_size": 8.0}, "PBEsol against r²SCAN": {"on_each_member's_sign": {"agree": 3, "disagree": 0}, "on_each_pair's_order": {"agree": 2, "disagree": 0, "too_close_to_tell": 1}, "mean_difference": -0.05, "mean_absolute_difference_as_percent_of_the_mean_size": 14.0, "mean_absolute_difference_in_changes_between_members_as_percent_of_their_mean_size": 8.0}}}]}